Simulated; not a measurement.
{"material": "amorphous Si₃₈Te₃₇Se₂₅", "family": "selector and phase-change alloys", "design": {"base": "Te", "second": "Se", "second_percent": 25, "third": "Si", "third_percent": 38, "fourth": null, "fourth_percent": 0}, "nominal_atomic_percent": {"Se": 25.0, "Si": 38.0, "Te": 37.0}, "method": "One cell of this glass, which learned potentials quenched from the melt and DFT then relaxed. One cell's values scatter about the glass's. The melts were cooled under a load, which was chosen to bring six trial glasses near their measured densities. So fast a quench leaves more disorder than a real glass has, and the composition may really crystallise or unmix. VASP then calculated the cells in r²SCAN+rVV10 at one k-point, without spin. A cell counts as relaxed if no force is over 0.15 eV/Å. A learned potential proposes how the ions follow a strain or a field, and directions in which it slides are pinned. That can leave one cell's modulus a fifth too high. The moduli are Voigt's averages, an upper bound. Neighbours are counted within 0.4 Å of the sum of their covalent radii but not across four-membered rings, and their means are over the atoms. The mean bond length averages each kind of bond's median. The formation energy is from the elements' crystals and molecules, whose runs had their own cutoff and k-meshes, with no correction. The electrons' responses are plain r²SCAN's. The spectrum is of independent electrons on a finer mesh, with the empty bands raised by HSE06's shift. Tauc's line is fitted where α is 100,000 to 400,000 per cm. The index is at 1550 nm, from that spectrum alone. The index leaves out the defects' absorption, below the Tauc gap or under 0.25 eV in r²SCAN. A nearly gapless cell's index can be a fifth from the others'.", "check_against_measurements": {"summary": "Against measurements on chalcogenide films and glasses, this method's mean error, and its root-mean-square error in a change, were: density 3% low and 4% (32 cases, and 1 with no value); Young's modulus 14% low and 20% (32 cases); index 7% high and 11% (18 cases); dielectric constant κ 4% high and 24% (8 cases, and 2 with no value); Tauc gap 22% low and 29% (27 cases). Over amorphous materials of all sorts, they were 1% high and 2% for 50 bond lengths, and 1% high and 13% for 53 coordination numbers. Between like materials the Tauc gap did no better than predicting no change. There were too few cases to judge dielectric constant κ. No formation energy or thermal conductivity was compared.", "properties": {"density": {"bar": "met", "least_change_taken_as_resolved": "10%"}, "Young's modulus": {"bar": "missed, with an error in a change of 20%, against a bar of 13% and 44% for predicting no change", "least_change_taken_as_resolved": "22%"}, "refractive index": {"bar": "missed, with an error in a change of 11%, against a bar of 3.5% and 22% for predicting no change", "least_change_taken_as_resolved": "13%"}, "mean bond length": {"bar": "missed, with an error in a change of 2.7% among films, against a bar of 2% and 22% for predicting no change", "least_change_taken_as_resolved": "4%"}, "mean coordination number": {"bar": "missed, with an error in a change of 13% (15% among films), against a bar of 10% and 69% for predicting no change", "least_change_taken_as_resolved": "17%"}}, "failed": {"Tauc gap, between like materials": "an error in a change of 29%, against a bar of 9% and 24% for predicting no change"}}, "atoms_in_the_cell": {"Se": 25, "Si": 38, "Te": 37}, "density_g_per_cm3": 3.724, "youngs_modulus_gpa": 16.874, "mean_coordination": 2.78, "mean_bond_length_angstrom": 2.435, "formation_energy_ev_per_atom": -0.137, "static_dielectric_constant": 7.786, "refractive_index": 2.505, "tauc_gap_ev": 1.692, "bulk_modulus_gpa": 11.716, "shear_modulus_gpa": 6.696, "electronic_dielectric_constant": 6.057, "hse06_gap_between_levels_at_gamma_ev": 1.167, "failures": [], "structure_from_the_learned_potential": {"cubic_cell_side_angstrom": 15.086, "positions_angstrom": {"Se": [[8.463, 10.441, 2.828], [12.679, 14.47, 6.238], [10.07, 12.159, 5.888], [2.956, 10.375, 6.073], [6.192, 10.629, 8.466], [2.012, 6.731, 0.557], [5.022, 7.076, 13.115], [3.387, 10.009, 14.192], [10.936, 8.205, 9.296], [3.346, 3.72, 14.061], [7.446, 2.76, 9.352], [10.527, 11.605, 9.529], [2.087, 7.041, 4.189], [10.542, 9.512, 12.416], [11.124, 5.775, 13.068], [8.447, 5.009, 6.431], [5.18, 1.194, 11.811], [11.733, 15.085, 9.631], [5.587, 1.49, 0.526], [9.928, 1.62, 7.169], [4.153, 4.147, 2.74], [13.152, 10.363, 6.955], [6.914, 4.003, 12.93], [0.191, 14.585, 8.612], [13.029, 6.475, 7.145]], "Si": [[4.697, 9.246, 12.434], [13.143, 13.796, 8.38], [12.605, 10.503, 12.65], [10.959, 13.398, 10.934], [6.616, 10.441, 4.215], [9.25, 2.494, 3.67], [0.321, 1.404, 2.922], [3.124, 12.621, 5.721], [11.882, 8.462, 7.224], [12.412, 12.795, 12.707], [3.86, 7.895, 14.878], [0.891, 0.428, 4.984], [5.948, 3.21, 11.004], [8.629, 13.759, 5.032], [4.931, 5.985, 8.846], [12.715, 11.505, 8.901], [3.714, 7.958, 8.618], [1.1, 3.661, 5.648], [2.37, 5.663, 6.038], [13.149, 14.987, 14.928], [12.201, 6.276, 9.288], [10.813, 6.004, 0.239], [3.28, 6.256, 2.407], [8.25, 0.114, 6.823], [9.782, 9.396, 14.589], [8.508, 2.805, 5.831], [12.636, 2.081, 14.205], [6.633, 12.565, 5.233], [10.296, 4.016, 1.353], [8.444, 4.754, 8.732], [3.667, 2.688, 0.98], [5.291, 2.559, 13.64], [4.784, 9.417, 7.099], [6.03, 12.7, 7.539], [10.252, 10.569, 4.258], [11.791, 9.438, 0.902], [14.522, 0.654, 6.763], [13.111, 4.699, 12.688]], "Te": [[7.225, 6.769, 9.606], [3.793, 4.333, 10.339], [2.803, 1.804, 5.857], [14.23, 3.128, 7.212], [1.444, 7.143, 7.849], [10.313, 8.274, 5.286], [7.66, 10.887, 14.694], [14.655, 13.843, 13.242], [14.196, 6.152, 10.881], [13.04, 2.369, 11.751], [2.99, 9.407, 10.566], [10.727, 4.27, 9.696], [10.156, 2.179, 14.76], [2.128, 0.718, 1.325], [8.629, 7.226, 15.069], [5.296, 7.787, 1.901], [10.962, 13.626, 14.651], [0.226, 3.908, 3.26], [6.356, 1.509, 5.905], [9.107, 0.015, 2.922], [12.127, 11.214, 2.689], [4.812, 5.075, 6.442], [3.796, 13.816, 7.817], [12.182, 7.198, 1.965], [14.016, 4.08, 15.003], [11.569, 3.477, 3.463], [0.907, 13.008, 4.652], [4.698, 13.484, 3.861], [13.889, 9.619, 14.576], [6.791, 10.642, 12.058], [14.18, 10.412, 10.661], [4.7, 10.727, 2.589], [8.998, 14.12, 12.23], [6.331, 8.277, 5.458], [7.923, 4.087, 2.224], [7.617, 14.044, 8.966], [13.375, 15.083, 2.358]]}}, "structure_relaxed_by_dft": {"cubic_cell_side_angstrom": 15.127, "positions_angstrom": {"Se": [[8.537, 10.317, 2.814], [12.683, 14.559, 6.262], [10.019, 12.201, 5.893], [2.959, 10.385, 6.091], [6.231, 10.66, 8.392], [2.087, 6.742, 0.584], [5.086, 7.088, 13.128], [3.422, 9.987, 14.204], [10.918, 8.137, 9.356], [3.479, 3.81, 14.198], [7.48, 2.723, 9.363], [10.475, 11.611, 9.645], [2.14, 7.065, 4.237], [10.638, 9.447, 12.502], [11.045, 5.752, 13.045], [8.516, 5.007, 6.431], [5.2, 1.254, 11.887], [11.589, 15.106, 9.649], [5.678, 1.513, 0.557], [9.913, 1.572, 7.119], [4.153, 4.147, 2.847], [13.044, 10.422, 7.019], [7.036, 4.013, 12.958], [0.081, 14.638, 8.692], [13.103, 6.515, 7.225]], "Si": [[4.771, 9.271, 12.451], [13.054, 13.859, 8.431], [12.586, 10.662, 12.697], [10.752, 13.48, 11.034], [6.664, 10.436, 4.158], [9.282, 2.507, 3.622], [0.382, 1.403, 2.992], [3.135, 12.632, 5.728], [11.878, 8.464, 7.301], [12.265, 12.945, 12.758], [3.926, 7.888, 14.903], [0.924, 0.439, 5.066], [6.027, 3.23, 11.046], [8.628, 13.806, 4.965], [4.996, 6.01, 8.868], [12.641, 11.566, 8.982], [3.782, 7.982, 8.625], [1.121, 3.683, 5.706], [2.406, 5.678, 6.083], [13.256, 15.008, 14.997], [12.233, 6.25, 9.345], [10.82, 6.041, 0.181], [3.327, 6.27, 2.453], [8.2, 0.083, 6.77], [9.82, 9.473, 14.63], [8.55, 2.812, 5.783], [12.647, 2.043, 14.29], [6.665, 12.562, 5.133], [10.324, 4.036, 1.259], [8.503, 4.697, 8.728], [3.778, 2.728, 1.045], [5.39, 2.613, 13.716], [4.818, 9.435, 7.071], [6.103, 12.727, 7.432], [10.258, 10.548, 4.317], [11.81, 9.56, 0.927], [14.544, 0.657, 6.812], [13.051, 4.69, 12.712]], "Te": [[7.31, 6.737, 9.598], [3.873, 4.347, 10.36], [2.833, 1.828, 5.936], [14.31, 3.148, 7.279], [1.503, 7.13, 7.931], [10.305, 8.255, 5.368], [7.683, 10.958, 14.709], [14.593, 13.924, 13.127], [14.211, 6.134, 10.951], [13.164, 2.332, 11.843], [3.054, 9.411, 10.578], [10.783, 4.209, 9.716], [10.15, 2.141, 14.761], [2.201, 0.785, 1.371], [8.646, 7.302, 15.08], [5.362, 7.782, 1.9], [11.129, 13.673, 14.881], [0.239, 3.906, 3.324], [6.37, 1.564, 5.803], [9.179, 0.007, 2.879], [12.173, 11.199, 2.829], [4.858, 5.112, 6.472], [3.877, 13.861, 7.757], [12.197, 7.27, 1.885], [13.901, 4.147, 15.066], [11.616, 3.436, 3.352], [0.896, 13.052, 4.727], [4.678, 13.436, 3.809], [13.911, 9.912, 14.677], [6.773, 10.809, 12.095], [14.145, 10.45, 10.698], [4.713, 10.704, 2.559], [8.702, 14.162, 12.115], [6.341, 8.276, 5.417], [7.975, 4.148, 2.193], [7.637, 14.059, 8.933], [13.592, 15.014, 2.366]]}}, "run_times": ["melt and quench on a learned NEP in LAMMPS, and an anneal on PET-MAD-S 1.6, 6 runs (100 atoms): 697 to 764 s each on 4 vCPUs (AMD EPYC).", "r²SCAN+rVV10 relaxation in VASP, 6 runs (100 atoms): 207 to 1,404 s each on 16 vCPUs (AMD EPYC, Intel Xeon).", "r²SCAN response to a field in VASP, 4 runs (100 atoms): 1,124 to 1,487 s each on 16 vCPUs (Intel Xeon).", "r²SCAN+rVV10 force constants in VASP, 4 runs (100 atoms): 424 to 821 s each on 16 vCPUs (AMD EPYC).", "r²SCAN+rVV10 elastic constants in VASP, 6 runs (100 atoms): 820 to 1,220 s each on 16 vCPUs (AMD EPYC, Intel Xeon).", "HSE06 levels in VASP, 4 runs (100 atoms): 105 to 187 s each on 16 vCPUs (AMD EPYC, Intel Xeon).", "r²SCAN optical spectrum in VASP, 4 runs (100 atoms): 370 to 705 s each on 16 vCPUs (AMD EPYC)."]}